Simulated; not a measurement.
{"series": "A free film of monoclinic (P2₁/c) Hf0.5Zr0.5O2 with (110) faces, 8 layers of cations thick, at its crystal's own lattice, with n × (O replaced by 2 F) on each face of the cell", "what_changes": "the number n", "about": "These values are gathered from the members' own records, and the series may have further members that aren't given here. A pair of members is compared in the methods that have both. The methods disagree on it if two put it in opposite orders, each by more than any stated margin, and it's otherwise too close to tell if one is within that margin. Signs are counted likewise. A percentage is null where the mean size is within the margin. Agreement between methods doesn't show that they're right.", "quantities": [{"quantity": "the mean surface energy of its two faces, against free HF and H2O at 0 K, in J/m²", "methods_and_checks": ["Single points, in VASP unless another code is named, on r²SCAN+rVV10 structures that the learned potential PET-MAD searched, at 0 K with static nuclei. One-shot HSE06 is HSE06's energy and levels on r²SCAN+rVV10's orbitals, without self-consistency. It hasn't been checked against measurements. A search with twice the effort, from another seed, found a lower form, by over 0.02 J/m², in 3 of 34 films with an ending or moved ions that keep their phase. The largest gain was 0.09 J/m², or 8% of their mean surface energy. The records give the forms so found, but a film with no such start may have missed as much."], "members": [{"member": "n = 1", "r²SCAN+rVV10": 0.583, "r²SCAN": 0.371, "PBEsol": 0.357, "LDA": 0.475, "one-shot HSE06": 0.299}, {"member": "n = 2", "r²SCAN+rVV10": -0.214, "r²SCAN": -0.398, "PBEsol": -0.309, "LDA": -0.284, "one-shot HSE06": -0.374}, {"member": "n = 3", "note": "It lies on another cut of the crystal than the one that breaks the fewest bonds, on which it ended higher or left its phase. Its cut leaves part of a rumpled layer on each face, so each of its layers here joins parts of two. Like films may lie on either cut, and a difference between them can be mainly due to that. The bare film that its change counts from lies on another cut of the crystal, so that change includes rearranging the film from one cut to the other. Its cut leaves two unlike faces.", "r²SCAN+rVV10": -0.876, "r²SCAN": -1.04, "PBEsol": -0.834, "LDA": -0.916, "one-shot HSE06": -0.913}], "agreement": {"margin": 0.02, "all methods": {"on_each_member's_sign": {"agree": 3, "disagree": 0}, "on_each_pair's_order": {"agree": 3, "disagree": 0}}, "r²SCAN against r²SCAN+rVV10": {"on_each_member's_sign": {"agree": 3, "disagree": 0}, "on_each_pair's_order": {"agree": 3, "disagree": 0}, "mean_difference": -0.187, "mean_absolute_difference_as_percent_of_the_mean_size": 33.5, "mean_absolute_difference_in_changes_between_members_as_percent_of_their_mean_size": 3.3}, "PBEsol against r²SCAN+rVV10": {"on_each_member's_sign": {"agree": 3, "disagree": 0}, "on_each_pair's_order": {"agree": 3, "disagree": 0}, "mean_difference": -0.093, "mean_absolute_difference_as_percent_of_the_mean_size": 21.7, "mean_absolute_difference_in_changes_between_members_as_percent_of_their_mean_size": 18.4}, "LDA against r²SCAN+rVV10": {"on_each_member's_sign": {"agree": 3, "disagree": 0}, "on_each_pair's_order": {"agree": 3, "disagree": 0}, "mean_difference": -0.0727, "mean_absolute_difference_as_percent_of_the_mean_size": 13.0, "mean_absolute_difference_in_changes_between_members_as_percent_of_their_mean_size": 4.7}, "one-shot HSE06 against r²SCAN+rVV10": {"on_each_member's_sign": {"agree": 3, "disagree": 0}, "on_each_pair's_order": {"agree": 3, "disagree": 0}, "mean_difference": -0.16, "mean_absolute_difference_as_percent_of_the_mean_size": 28.8, "mean_absolute_difference_in_changes_between_members_as_percent_of_their_mean_size": 16.9}}}, {"quantity": "the film's energy over the compound's usual crystal, against free HF and H2O at 0 K, in meV per cation", "methods_and_checks": ["Single points, in VASP unless another code is named, on r²SCAN+rVV10 structures that the learned potential PET-MAD searched, at 0 K with static nuclei. One-shot HSE06 is HSE06's energy and levels on r²SCAN+rVV10's orbitals, without self-consistency. It hasn't been checked against measurements. A search with twice the effort, from another seed, found a lower form, by over 0.02 J/m², in 3 of 34 films with an ending or moved ions that keep their phase. The largest gain was 0.09 J/m², or 8% of their mean surface energy. The records give the forms so found, but a film with no such start may have missed as much."], "members": [{"member": "n = 1", "r²SCAN+rVV10": 174.3, "r²SCAN": 111.0, "PBEsol": 106.4, "LDA": 141.7, "one-shot HSE06": 89.2}, {"member": "n = 2", "r²SCAN+rVV10": -63.3, "r²SCAN": -118.4, "PBEsol": -92.1, "LDA": -84.5, "one-shot HSE06": -111.3}, {"member": "n = 3", "note": "It lies on another cut of the crystal than the one that breaks the fewest bonds, on which it ended higher or left its phase. Its cut leaves part of a rumpled layer on each face, so each of its layers here joins parts of two. Like films may lie on either cut, and a difference between them can be mainly due to that. The bare film that its change counts from lies on another cut of the crystal, so that change includes rearranging the film from one cut to the other. Its cut leaves two unlike faces.", "r²SCAN+rVV10": -260.5, "r²SCAN": -309.5, "PBEsol": -248.5, "LDA": -272.8, "one-shot HSE06": -271.9}], "agreement": {"margin": 3.0, "all methods": {"on_each_member's_sign": {"agree": 3, "disagree": 0}, "on_each_pair's_order": {"agree": 3, "disagree": 0}}, "r²SCAN against r²SCAN+rVV10": {"on_each_member's_sign": {"agree": 3, "disagree": 0}, "on_each_pair's_order": {"agree": 3, "disagree": 0}, "mean_difference": -55.8, "mean_absolute_difference_as_percent_of_the_mean_size": 33.6, "mean_absolute_difference_in_changes_between_members_as_percent_of_their_mean_size": 3.3}, "PBEsol against r²SCAN+rVV10": {"on_each_member's_sign": {"agree": 3, "disagree": 0}, "on_each_pair's_order": {"agree": 3, "disagree": 0}, "mean_difference": -28.2, "mean_absolute_difference_as_percent_of_the_mean_size": 21.8, "mean_absolute_difference_in_changes_between_members_as_percent_of_their_mean_size": 18.4}, "LDA against r²SCAN+rVV10": {"on_each_member's_sign": {"agree": 3, "disagree": 0}, "on_each_pair's_order": {"agree": 3, "disagree": 0}, "mean_difference": -22.0, "mean_absolute_difference_as_percent_of_the_mean_size": 13.3, "mean_absolute_difference_in_changes_between_members_as_percent_of_their_mean_size": 4.7}, "one-shot HSE06 against r²SCAN+rVV10": {"on_each_member's_sign": {"agree": 3, "disagree": 0}, "on_each_pair's_order": {"agree": 3, "disagree": 0}, "mean_difference": -48.2, "mean_absolute_difference_as_percent_of_the_mean_size": 29.0, "mean_absolute_difference_in_changes_between_members_as_percent_of_their_mean_size": 17.0}}}, {"quantity": "the film's gap, in eV", "methods_and_checks": ["Single points, in VASP unless another code is named, on r²SCAN+rVV10 structures that the learned potential PET-MAD searched, at 0 K with static nuclei. One-shot HSE06 is HSE06's energy and levels on r²SCAN+rVV10's orbitals, without self-consistency. The crystals' ionisation energies in HSE06, one-shot or self-consistent, against 9 from photoemission on oxides and GaN: 7% off on average (our mark is 10%), and 3 are too large in size; the changes between them are 71% off (mark 50%), and 24 of 27 go the right way. This missed our marks. A search with twice the effort, from another seed, found a lower form, by over 0.02 J/m², in 3 of 34 films with an ending or moved ions that keep their phase. The largest gain was 0.09 J/m², or 8% of their mean surface energy. The records give the forms so found, but a film with no such start may have missed as much. One-shot gaps are wider than self-consistent ones by 10% in TiO2, 32% in CeO2, and within 5% of them in our other compounds that had both."], "members": [{"member": "n = 1", "r²SCAN+rVV10": 4.33, "one-shot HSE06": 5.55}, {"member": "n = 2", "r²SCAN+rVV10": 4.54, "one-shot HSE06": 5.73}, {"member": "n = 3", "note": "It lies on another cut of the crystal than the one that breaks the fewest bonds, on which it ended higher or left its phase. Its cut leaves part of a rumpled layer on each face, so each of its layers here joins parts of two. Like films may lie on either cut, and a difference between them can be mainly due to that. The bare film that its change counts from lies on another cut of the crystal, so that change includes rearranging the film from one cut to the other. Its cut leaves two unlike faces.", "r²SCAN+rVV10": 4.49, "one-shot HSE06": 5.69}], "agreement": {"margin": 0.05, "one-shot HSE06 against r²SCAN+rVV10": {"on_each_member's_sign": {"agree": 3, "disagree": 0}, "on_each_pair's_order": {"agree": 2, "disagree": 0, "too_close_to_tell": 1}, "mean_difference": 1.2, "mean_absolute_difference_as_percent_of_the_mean_size": 27.0, "mean_absolute_difference_in_changes_between_members_as_percent_of_their_mean_size": 14.3}}}, {"quantity": "the crystal's ionisation energy through the film's faces, as their mean, in eV", "methods_and_checks": ["Single points, in VASP unless another code is named, on r²SCAN+rVV10 structures that the learned potential PET-MAD searched, at 0 K with static nuclei. One-shot HSE06 is HSE06's energy and levels on r²SCAN+rVV10's orbitals, without self-consistency. The crystals' ionisation energies in HSE06, one-shot or self-consistent, against 9 from photoemission on oxides and GaN: 7% off on average (our mark is 10%), and 3 are too large in size; the changes between them are 71% off (mark 50%), and 24 of 27 go the right way. This missed our marks. A search with twice the effort, from another seed, found a lower form, by over 0.02 J/m², in 3 of 34 films with an ending or moved ions that keep their phase. The largest gain was 0.09 J/m², or 8% of their mean surface energy. The records give the forms so found, but a film with no such start may have missed as much. One-shot gaps are wider than self-consistent ones by 10% in TiO2, 32% in CeO2, and within 5% of them in our other compounds that had both."], "members": [{"member": "n = 1", "r²SCAN+rVV10": 8.39, "one-shot HSE06": 9.12}, {"member": "n = 2", "r²SCAN+rVV10": 9.74, "one-shot HSE06": 10.47}, {"member": "n = 3", "note": "It lies on another cut of the crystal than the one that breaks the fewest bonds, on which it ended higher or left its phase. Its cut leaves part of a rumpled layer on each face, so each of its layers here joins parts of two. Like films may lie on either cut, and a difference between them can be mainly due to that. The bare film that its change counts from lies on another cut of the crystal, so that change includes rearranging the film from one cut to the other. Its cut leaves two unlike faces.", "r²SCAN+rVV10": 9.38, "one-shot HSE06": 10.12}], "agreement": {"margin": 0.05, "one-shot HSE06 against r²SCAN+rVV10": {"on_each_member's_sign": {"agree": 3, "disagree": 0}, "on_each_pair's_order": {"agree": 3, "disagree": 0}, "mean_difference": 0.733, "mean_absolute_difference_as_percent_of_the_mean_size": 8.0, "mean_absolute_difference_in_changes_between_members_as_percent_of_their_mean_size": 0.7}}}, {"quantity": "the energy of the change from the bare film, against free HF and H2O at 0 K, in eV for each (O replaced by 2 F)", "methods_and_checks": ["Single points, in VASP unless another code is named, on r²SCAN+rVV10 structures that the learned potential PET-MAD searched, at 0 K with static nuclei. One-shot HSE06 is HSE06's energy and levels on r²SCAN+rVV10's orbitals, without self-consistency. It hasn't been checked against measurements. A search with twice the effort, from another seed, found a lower form, by over 0.02 J/m², in 3 of 34 films with an ending or moved ions that keep their phase. The largest gain was 0.09 J/m², or 8% of their mean surface energy. The records give the forms so found, but a film with no such start may have missed as much."], "members": [{"member": "n = 1", "r²SCAN+rVV10": -2.91, "r²SCAN": -2.871, "PBEsol": -2.608, "LDA": -2.777, "one-shot HSE06": -2.728}, {"member": "n = 2", "r²SCAN+rVV10": -2.406, "r²SCAN": -2.353, "PBEsol": -2.098, "LDA": -2.293, "one-shot HSE06": -2.166}, {"member": "n = 3", "note": "It lies on another cut of the crystal than the one that breaks the fewest bonds, on which it ended higher or left its phase. Its cut leaves part of a rumpled layer on each face, so each of its layers here joins parts of two. Like films may lie on either cut, and a difference between them can be mainly due to that. The bare film that its change counts from lies on another cut of the crystal, so that change includes rearranging the film from one cut to the other. Its cut leaves two unlike faces.", "r²SCAN+rVV10": -2.13, "r²SCAN": -2.078, "PBEsol": -1.816, "LDA": -2.031, "one-shot HSE06": -1.872}], "agreement": {"margin": 0.03, "all methods": {"on_each_member's_sign": {"agree": 3, "disagree": 0}, "on_each_pair's_order": {"agree": 3, "disagree": 0}}, "r²SCAN against r²SCAN+rVV10": {"on_each_member's_sign": {"agree": 3, "disagree": 0}, "on_each_pair's_order": {"agree": 3, "disagree": 0}, "mean_difference": 0.048, "mean_absolute_difference_as_percent_of_the_mean_size": 1.9, "mean_absolute_difference_in_changes_between_members_as_percent_of_their_mean_size": 1.8}, "PBEsol against r²SCAN+rVV10": {"on_each_member's_sign": {"agree": 3, "disagree": 0}, "on_each_pair's_order": {"agree": 3, "disagree": 0}, "mean_difference": 0.308, "mean_absolute_difference_as_percent_of_the_mean_size": 12.4, "mean_absolute_difference_in_changes_between_members_as_percent_of_their_mean_size": 1.5}, "LDA against r²SCAN+rVV10": {"on_each_member's_sign": {"agree": 3, "disagree": 0}, "on_each_pair's_order": {"agree": 3, "disagree": 0}, "mean_difference": 0.115, "mean_absolute_difference_as_percent_of_the_mean_size": 4.6, "mean_absolute_difference_in_changes_between_members_as_percent_of_their_mean_size": 4.4}, "one-shot HSE06 against r²SCAN+rVV10": {"on_each_member's_sign": {"agree": 3, "disagree": 0}, "on_each_pair's_order": {"agree": 3, "disagree": 0}, "mean_difference": 0.227, "mean_absolute_difference_as_percent_of_the_mean_size": 9.1, "mean_absolute_difference_in_changes_between_members_as_percent_of_their_mean_size": 9.7}}}, {"quantity": "the mean surface stress, in N/m", "methods_and_checks": ["Single points, in VASP unless another code is named, on r²SCAN+rVV10 structures that the learned potential PET-MAD searched, at 0 K with static nuclei. One-shot HSE06 is HSE06's energy and levels on r²SCAN+rVV10's orbitals, without self-consistency. It hasn't been checked against measurements. A search with twice the effort, from another seed, found a lower form, by over 0.02 J/m², in 3 of 34 films with an ending or moved ions that keep their phase. The largest gain was 0.09 J/m², or 8% of their mean surface energy. The records give the forms so found, but a film with no such start may have missed as much."], "members": [{"member": "n = 1", "r²SCAN+rVV10": 0.08}, {"member": "n = 2", "r²SCAN+rVV10": -0.28}, {"member": "n = 3", "note": "It lies on another cut of the crystal than the one that breaks the fewest bonds, on which it ended higher or left its phase. Its cut leaves part of a rumpled layer on each face, so each of its layers here joins parts of two. Like films may lie on either cut, and a difference between them can be mainly due to that. The bare film that its change counts from lies on another cut of the crystal, so that change includes rearranging the film from one cut to the other. Its cut leaves two unlike faces.", "r²SCAN+rVV10": 0.96}]}]}